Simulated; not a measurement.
{"formula": "Na2HoWO4(PO4)", "space_group": "Ibca", "property": "effective masses", "method": {"name": "r²SCAN without spin–orbit coupling or phonons, as the bare bands' conductivity masses, averaged over each edge's carriers at 300 K", "program": "Our DFT code and BoltzTraP2 26.3.1"}, "notes": ["A carrier's mass is the harmonic mean over directions.", "The distance to the next band is the least at one k-point, among the states within 0.1 eV of the edge.", "Spin–orbit coupling on its heavy atoms can change the masses markedly.", "Real 4f levels, which are left out, can lie within the gap, and then take the place of a band edge.", "Coordinates of k are in the reciprocal axes of the conventional cell.", "The remaining notes are on the crystal's structure and ground state.", "Ho is calculated as trivalent, with its 4f electrons held in the core, so their moment and levels are left out. Its PAW file is pslibrary's, regenerated with an added f projector that was set by agreement with VASP.", "The gap in r²SCAN is usually too narrow, but the 4f levels that are left out, above all Pr's and Tb's, can really lie inside a wide gap, and make the real one narrower still.", "The ground state's values with spin–orbit coupling are our DFT code's without it, plus the changes that VASP finds in r²SCAN, since our DFT code can't add it with our PAW files that hold 4f electrons in the core."], "caution": "Some of these results are doubtful; see the notes after them.", "values": {"electron_mass_mₑ": 3.8, "electron_masses_by_direction_mₑ": {"along a": 1.9, "along b": 5.7, "along c": 12}, "electron_density_of_states_mass_mₑ": 4.9, "effective_density_of_conduction_states_at_300_K_per_cm3": 2.7e+20, "conduction_bottom_at": "Γ", "distance_to_the_next_conduction_band_eV": 0.0, "hole_mass_mₑ": 12, "hole_masses_by_direction_mₑ": {"along b": 9.2, "along a": 10, "along c": 25}, "hole_density_of_states_mass_mₑ": 15, "effective_density_of_valence_states_at_300_K_per_cm3": 1.4e+21, "valence_top_at": "zone-boundary point k = (0, 0, 1)", "distance_to_the_next_valence_band_eV": 0.0}, "structure": {"cell": {"a": 6.85, "b": 12.046, "c": 17.971}, "sites": [["Na", "16f", 0.0064, 0.053, 0.1543], ["Ho", "8d", 0.25, 0.3211, 0], ["W", "8e", 0, 0.25, 0.3223], ["P", "8d", 0.25, 0.0682, 0], ["O", "16f", 0.0397, 0.1293, 0.7684], ["O", "16f", 0.0743, 0.1479, 0.0068], ["O", "16f", 0.2114, 0.227, 0.379], ["O", "16f", 0.2399, 0.0079, 0.5684]], "relaxed_in": "r²SCAN", "starting_structure": "a calculated one from the Materials Project"}, "ground_state": {"method": "r²SCAN", "program": "our DFT code", "energy_above_hull_meV_per_atom": 24, "magnetic_order_without_4f_moments": "none"}, "notes_on_the_results": {"notes": ["The conduction band comes within 0.02 eV of its bottom at the zone-boundary point k = (0, 0, 1) too.", "Two bands meet at the valence top, to within 5 meV.", "HSE06 puts the valence top at Γ, so the holes' masses may differ from these.", "A check of the slopes at some points suggests that the interpolation makes the holes about 10% too heavy."], "on_the_method": {"known_error": "We have no test on bands as narrow as its electrons' and holes', whose masses depend strongly on the functional, and whose real carriers often hop as small polarons."}}, "run_times": {"this_property": ["Our DFT code, r²SCAN single point with band energies, 5 runs (52 atoms, 16 k-points): from 16 s (bands at 17 k-points) to 3.1 min (bands at 320 k-points) on 16 vCPUs (AMD EPYC), summing to 8.6 min.", "BoltzTraP2, band interpolation and Boltzmann transport (52 atoms, 25 bands, 248 irreducible k-points): 6 s on 4 vCPUs (Intel Xeon).", "Together these used 2.3 vCPU-hours."]}}